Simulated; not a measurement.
{"formula": "Ca(N3)2·2H2O", "space_group": "P2_1/c", "property": "electric field gradients and quadrupole couplings", "method": {"name": "r²SCAN+rVV10", "program": "dft", "known_error": "In our tests on 74 crystals, 83 quadrupole couplings of various elements lay typically 10% from the measured ones, and within 25% four times in five, though small ones can be far off."}, "notes": ["The gradients are for atoms at rest. Vzz is the tensor's principal value of largest size. A coupling is the size of eQVzz/h, for the isotope's tabulated quadrupole moment Q (Stone, IAEA, INDC(NDS)-0833, 2021). A site's number counts its element's sites in the structure's order.", "Our tests had no ²H, and no ¹⁴N in a molecule. Where water or a CH₃, NH₃ or NH₄ group turns, a measured coupling is an average, and can be far smaller.", "The remaining notes are on the crystal's structure and ground state.", "r²SCAN makes azides too stable beside N₂. So an azide can seem stable though the real one would release energy by giving off N₂.", "The gap in r²SCAN+rVV10 is typically 20 to 30% too narrow, by our tests."], "caution": "Some of these results are doubtful; see the notes after them.", "structure": {"cell": {"a": 7.819, "b": 6.017, "c": 11.688, "beta": 111.74}, "sites": [["Ca", "4e", 0.1693, 0.2465, 0.4879], ["O", "4e", 0.0111, 0.0883, 0.6168], ["O", "4e", 0.1361, 0.5822, 0.6108], ["N", "4e", 0.2015, 0.5727, 0.3546], ["N", "4e", 0.3214, 0.1124, 0.3404], ["N", "4e", 0.3599, 0.6027, 0.373], ["N", "4e", 0.3583, 0.5846, 0.0992], ["N", "4e", 0.4816, 0.1003, 0.3707], ["N", "4e", 0.486, 0.1261, 0.1093], ["H", "4e", 0.0743, 0.7013, 0.8718], ["H", "4e", 0.0898, 0.0423, 0.7012], ["H", "4e", 0.1881, 0.5215, 0.6952], ["H", "4e", 0.229, 0.6942, 0.6089]], "relaxed_in": "r²SCAN+rVV10", "starting_structure": "a measured one from the Crystallography Open Database"}, "values": {"sites": {"Ca": {"Vzz_1e21_V_per_m2": 1.62, "asymmetry": 0.17, "isotope": "43Ca", "quadrupole_coupling_size_MHz": 1.6, "highest_NQR_line_MHz": 0.342}, "O1": {"Vzz_1e21_V_per_m2": -11.7, "asymmetry": 0.87, "isotope": "17O", "quadrupole_coupling_size_MHz": 7.23, "highest_NQR_line_MHz": 1.95}, "O2": {"Vzz_1e21_V_per_m2": -11.7, "asymmetry": 0.86, "isotope": "17O", "quadrupole_coupling_size_MHz": 7.22, "highest_NQR_line_MHz": 1.96}, "N1": {"Vzz_1e21_V_per_m2": 5.85, "asymmetry": 0.14, "Vzz_axis": "towards a neighbouring N", "isotope": "14N", "quadrupole_coupling_size_MHz": 2.89, "highest_NQR_line_MHz": 2.26}, "N2": {"Vzz_1e21_V_per_m2": 4.17, "asymmetry": 0.41, "Vzz_axis": "towards a neighbouring N", "isotope": "14N", "quadrupole_coupling_size_MHz": 2.06, "highest_NQR_line_MHz": 1.76}, "N3": {"Vzz_1e21_V_per_m2": -1.28, "asymmetry": 0.16, "Vzz_axis": "towards a neighbouring N", "isotope": "14N", "quadrupole_coupling_size_MHz": 0.633, "highest_NQR_line_MHz": 0.5}, "N4": {"Vzz_1e21_V_per_m2": 4.42, "asymmetry": 0.43, "Vzz_axis": "towards a neighbouring N", "isotope": "14N", "quadrupole_coupling_size_MHz": 2.18, "highest_NQR_line_MHz": 1.87}, "N5": {"Vzz_1e21_V_per_m2": -1.3, "asymmetry": 0.12, "Vzz_axis": "towards a neighbouring N", "isotope": "14N", "quadrupole_coupling_size_MHz": 0.643, "highest_NQR_line_MHz": 0.502}, "N6": {"Vzz_1e21_V_per_m2": 2.58, "asymmetry": 0.21, "Vzz_axis": "towards a neighbouring N", "isotope": "14N", "quadrupole_coupling_size_MHz": 1.28, "highest_NQR_line_MHz": 1.02}, "H1": {"Vzz_1e21_V_per_m2": 2.91, "asymmetry": 0.12, "isotope": "2H", "quadrupole_coupling_size_MHz": 0.201, "highest_NQR_line_MHz": 0.157}, "H2": {"Vzz_1e21_V_per_m2": 3.18, "asymmetry": 0.12, "isotope": "2H", "quadrupole_coupling_size_MHz": 0.22, "highest_NQR_line_MHz": 0.171}, "H3": {"Vzz_1e21_V_per_m2": 3.25, "asymmetry": 0.11, "isotope": "2H", "quadrupole_coupling_size_MHz": 0.225, "highest_NQR_line_MHz": 0.174}, "H4": {"Vzz_1e21_V_per_m2": 2.88, "asymmetry": 0.13, "isotope": "2H", "quadrupole_coupling_size_MHz": 0.199, "highest_NQR_line_MHz": 0.156}}}, "ground_state": {"method": "r²SCAN+rVV10", "program": "dft", "energy_above_hull_meV_per_atom": 239, "magnetic_order": "none"}, "notes_on_the_results": {"notes": ["By Löwdin's projections, N1's p orbital along the axis of Vzz holds 1.15 electrons, and the two across it 1.39 each on average; N2's p orbital along the axis of Vzz holds 1.18 electrons, and the two across it 1.34 each on average; N4's p orbital along the axis of Vzz holds 1.18 electrons, and the two across it 1.34 each on average. These counts move charge from anions to cations, so they compare only between sites with like neighbours, and to about 0.03 electron. In our tests such counts followed large changes of a gradient, but not always those of about 10%.", "Where the asymmetry is near 1, Vzz's sign and axis say little."]}, "run_times": {"this_property": ["r²SCAN+rVV10 single point with electric field gradients (52 atoms, 72 k-points): 19 s on 16 vCPUs (AMD EPYC).", "r²SCAN+rVV10 single point (52 atoms, 72 k-points): 25 s on 16 vCPUs (AMD EPYC).", "Together these used 12 vCPU-minutes."]}}